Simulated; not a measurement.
{"formula": "HfTiSnC", "space_group": "P-6m2", "property": "electric field gradients and quadrupole couplings", "method": {"name": "r²SCAN", "program": "dft", "known_error": "In our tests on 74 crystals, 83 quadrupole couplings of various elements lay typically 10% from the measured ones, and within 25% four times in five, though small ones can be far off."}, "notes": ["The gradients are for atoms at rest. Vzz is the tensor's principal value of largest size. A coupling is the size of eQVzz/h, for the isotope's tabulated quadrupole moment Q (Stone, IAEA, INDC(NDS)-0833, 2021). A site's number counts its element's sites in the structure's order.", "Spin–orbit coupling is left out, which can move the gradients at and beside Hf and Sn. In our tests it moved some heavy elements' by next to nothing, and Bi's in Bi₂Se₃ by over half."], "caution": "Some of these results are doubtful; see the notes after them.", "structure": {"cell": {"a": 3.252, "c": 14.095}, "sites": [["Hf", "2g", 0, 0, 0.3284], ["Ti", "2h", "1/3", "2/3", 0.1627], ["Sn", "1a", 0, 0, 0], ["Sn", "1d", "1/3", "2/3", 0.5], ["C", "2i", "2/3", "1/3", 0.2397]], "relaxed_in": "r²SCAN", "starting_structure": "a calculated one from the Open Quantum Materials Database"}, "values": {"sites": {"Hf": {"Vzz_1e21_V_per_m2": 12.3, "asymmetry": 0.0, "isotope": "177Hf", "quadrupole_coupling_size_MHz": 1001, "highest_NQR_line_MHz": 215}, "Ti": {"Vzz_1e21_V_per_m2": 1.65, "asymmetry": 0.0, "Vzz_axis": "along c", "isotope": "49Ti", "quadrupole_coupling_size_MHz": 9.86, "highest_NQR_line_MHz": 2.11}, "Sn1": {"Vzz_1e21_V_per_m2": -30.6, "asymmetry": 0.0}, "Sn2": {"Vzz_1e21_V_per_m2": -27.5, "asymmetry": 0.0}, "C": {"Vzz_1e21_V_per_m2": 0.18, "asymmetry": 0.0}}}, "ground_state": {"method": "r²SCAN", "program": "dft", "energy_above_hull_meV_per_atom": 21, "magnetic_order": "none"}, "notes_on_the_results": {"notes": ["At Hf, Sn1, Sn2 and C, a coarser mesh of k-points may change the gradient by up to a quarter, or by 0.04 × 10²¹ V/m² where it is small."]}, "run_times": {"this_property": ["r²SCAN single point with electric field gradients (8 atoms, 3,750 k-points): 19 s on 16 vCPUs (AMD EPYC).", "r²SCAN single point with electric field gradients (8 atoms, 2,000 k-points): 53 s on 4 vCPUs (Intel Xeon).", "Together these used 8.6 vCPU-minutes."]}}